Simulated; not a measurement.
{"formula": "C15H16O3S", "space_group": "Pc", "property": "orbital make-up of the electronic states", "method": {"name": "r²SCAN+rVV10, with Löwdin's projections of the states", "program": "our DFT code", "known_error": "In our tests on 61 crystals, our DFT code and VASP agreed within 0.05 eV on a centre and 1 point on a share nine times in ten, but another choice of orbitals often changes a share by 10 to 60% of itself, and typically moves a centre by 0.1 eV, or by 0.3 for an early metal's d and 0.7 for a metal's p."}, "notes": ["Our DFT code projects the states on free atoms' orbitals, made orthogonal by Löwdin's method, and our own script averages over energy, so counts and shares are approximate.", "A shell's centre is the mean energy of the middle 80% of its filled states, over all its element's atoms, and its marks are the means around their 10% and 90% points. Its count includes its share of the bonds, so a formally empty shell has one too.", "What a shell has below the lowest energy that is counted, as in the 2s bands of N, O and F, is left out, so its count can be short.", "Energies are from the valence-band top, and states are counted down to −12 eV. A shell may have gaps between its marks, so its centre is a mean and needn't be a level. Weight in a distant band can pull a mark far out, and the centre too.", "The shares of the highest filled and the lowest empty state are means over any states that are degenerate with them. Those within 0.3 eV can differ, since a flatter band nearby can outweigh that state.", "The rest of the states lies in shells that aren't named, such as most elements' outer s, or in no orbital, as between the atoms.", "The remaining notes are on the crystal's structure and ground state.", "In a crystal of molecules, the gap in r²SCAN+rVV10 was typically 35 to 45% narrower than by G₀W₀ in our tests."], "values": {"filled_shells": {"C 2p": {"electrons_per_atom": 2.8, "centre_eV": -5.22, "lower_mark_eV": -9.5, "upper_mark_eV": -1.3}, "H 1s": {"electrons_per_atom": 0.7, "centre_eV": -5.93, "lower_mark_eV": -9.9, "upper_mark_eV": -3.2}, "O 2p": {"electrons_per_atom": 4.4, "centre_eV": -4.25, "lower_mark_eV": -8.1, "upper_mark_eV": -0.8}, "S 3p": {"electrons_per_atom": 2.8, "centre_eV": -4.86, "lower_mark_eV": -8.1, "upper_mark_eV": -0.6}}, "shares_within_0.3_eV_of_the_valence_band_top_percent": {"C 2p": 50, "O 2p": 32, "S 3p": 12, "H 1s": 3, "the rest": 4}, "shares_within_0.3_eV_of_the_conduction_band_bottom_percent": {"C 2p": 83, "S 3p": 4, "O 2p": 3, "H 1s": 1, "the rest": 8}, "shares_of_the_highest_filled_state_percent": {"C 2p": 49, "O 2p": 31, "S 3p": 13, "H 1s": 3, "the rest": 4}, "shares_of_the_lowest_empty_state_percent": {"C 2p": 86, "H 1s": 2, "S 3p": 1, "O 2p": 1, "the rest": 9}}, "structure": {"cell": {"a": 15.254, "b": 5.391, "c": 7.923, "beta": 106.04}, "sites": [["C", "2a", 0, 0.0138, 0], ["C", "2a", 0.0908, 0.4873, 0.729], ["C", "2a", 0.228, 0.2787, 0.301], ["C", "2a", 0.2698, 0.4471, 0.2144], ["C", "2a", 0.2758, 0.071, 0.3836], ["C", "2a", 0.3598, 0.4079, 0.2132], ["C", "2a", 0.3648, 0.0332, 0.3792], ["C", "2a", 0.4083, 0.2014, 0.2949], ["C", "2a", 0.5062, 0.1659, 0.3023], ["C", "2a", 0.6851, 0.2759, 0.4687], ["C", "2a", 0.7236, 0.4543, 0.3841], ["C", "2a", 0.7342, 0.0668, 0.5416], ["C", "2a", 0.8109, 0.4207, 0.3688], ["C", "2a", 0.8226, 0.0333, 0.5287], ["C", "2a", 0.8609, 0.2107, 0.4419], ["H", "2a", 0.0071, 0.0234, 0.1408], ["H", "2a", 0.0227, 0.4945, 0.2466], ["H", "2a", 0.0666, 0.0137, 0.478], ["H", "2a", 0.0863, 0.4834, 0.5889], ["H", "2a", 0.1225, 0.3146, 0.789], ["H", "2a", 0.2343, 0.39, 0.6505], ["H", "2a", 0.2433, 0.0577, 0.9527], ["H", "2a", 0.3924, 0.4586, 0.6474], ["H", "2a", 0.4015, 0.13, 0.941], ["H", "2a", 0.525, 0.2467, 0.1905], ["H", "2a", 0.5276, 0.0281, 0.8214], ["H", "2a", 0.6849, 0.3803, 0.8337], ["H", "2a", 0.704, 0.0714, 0.1083], ["H", "2a", 0.8412, 0.4442, 0.8002], ["H", "2a", 0.8602, 0.1302, 0.0858], ["H", "2a", 0.9694, 0.1865, 0.9381], ["O", "2a", 0.1407, 0.303, 0.3129], ["O", "2a", 0.5554, 0.3984, 0.9614], ["O", "2a", 0.9465, 0.1947, 0.4223], ["S", "2a", 0.5745, 0.3306, 0.4972]], "relaxed_in": "r²SCAN+rVV10", "starting_structure": "a measured one from the Crystallography Open Database"}, "ground_state": {"method": "r²SCAN+rVV10", "program": "our DFT code", "energy_above_hull_meV_per_atom": 208, "magnetic_order": "none"}, "notes_on_the_results": {"notes": ["The remaining notes are on the crystal's structure and ground state.", "Its volume ends 5% smaller than in the measured structure from which it began. The calculation leaves out thermal and zero-point expansion."]}, "run_times": {"this_property": ["Our DFT code, r²SCAN+rVV10 single point with density of states (70 atoms, 60 k-points, 352-point k-mesh for the density of states): 3.8 min on 16 vCPUs (AMD EPYC)."]}}